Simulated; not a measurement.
{"formula": "RbTlNiBr4", "space_group": "P2_1/m", "property": "effective masses", "method": {"name": "r²SCAN+U+rVV10 without spin–orbit coupling or phonons, as the bare bands' conductivity masses, averaged over each edge's carriers at 300 K", "program": "The DFT code and BoltzTraP2 26.3.1"}, "notes": ["A carrier's mass is the harmonic mean over directions.", "The distance to the next band is the least at one k-point, among the states within 0.1 eV of the edge.", "The masses are averaged over magnetic domains.", "Spin–orbit coupling on its heavy atoms can change the masses markedly.", "The moments are held in their order, which a real crystal may have lost at 300 K. Another order, even of nearly the same energy, can halve or double a heavy mass.", "Values are capped at 50 mₑ. A heavier mass is only rough, and the interpolation's noise can make it far too light.", "These masses can depend strongly on the U, and with the same U two codes differed by a quarter in one of our tests. Real carriers in such a crystal may hop as small polarons, which are left out.", "The remaining notes are on the crystal's structure and ground state.", "In our tests on five chlorides and bromides, the gap in r²SCAN with a U was up to 1.5 eV too narrow.", "r²SCAN+U+rVV10 can choose the wrong magnetic order, or give one to a crystal that really has none."], "caution": "Some of these results are doubtful; see the notes after them.", "structure": {"cell": {"a": 7.019, "b": 7.24, "c": 9.557, "beta": 110.56}, "sites": [["Rb", "2e", 0.1968, 0.25, 0.0415], ["Tl", "2e", 0.2831, 0.25, 0.5783], ["Ni", "2e", 0.7784, 0.25, 0.2144], ["Br", "2e", 0.5866, 0.25, 0.376], ["Br", "2e", 0.6429, 0.25, 0.9448], ["Br", "4f", -0.0135, 0.4979, 0.7169]], "relaxed_in": "r²SCAN+U+rVV10 (U = 2.4 eV on Ni)", "starting_structure": "a calculated one from the Alexandria database"}, "values": {"electron_mass_mₑ": 20, "electron_masses_by_direction_mₑ": {"at 6° from [101]": 12, "along b": 20, "at 13° from [10−1]": "over 50"}, "electron_density_of_states_mass_mₑ": 13, "effective_density_of_conduction_states_at_300_K_per_cm3": 1.2e+21, "distance_to_the_next_conduction_band_of_its_spin_eV": 0.0, "hole_mass_mₑ": 2.4, "hole_masses_by_direction_mₑ": {"at 11° from a": 1.3, "at 11° from the normal to the ab plane": 4.1, "along b": 4.8}, "hole_density_of_states_mass_mₑ": 3.2, "effective_density_of_valence_states_at_300_K_per_cm3": 1.5e+20, "distance_to_the_next_valence_band_of_its_spin_eV": 0.0}, "ground_state": {"method": "r²SCAN+U+rVV10", "program": "dft", "energy_above_hull_meV_per_atom": 64, "magnetic_order": "antiferromagnetic"}, "notes_on_the_results": {"notes": ["Electrons: 11.8 mₑ at 6° from [101], 20.5 along b and 63 at 13° from [10−1], with a harmonic mean of 20.1. Their density-of-states mass, with all bands and valleys, is 13.4 mₑ. At the edge's own wavevector, the next band of its spin lies 0.04 eV higher. Among the states within 0.1 eV of the edge, that vertical distance falls to zero.", "The magnetic cell is twice as large as the crystal's primitive cell. That folds the bands, so the next band can be the same one, brought from another wavevector."], "on_the_method": {"known_error": "We have no test on magnets or on bands as narrow as its electrons', whose masses depend strongly on the functional and the U, and whose real carriers often hop as small polarons."}}, "run_times": {"this_property": ["r²SCAN+U+rVV10 single point with band energies, 9 runs (28 atoms, 54 k-points, spin-polarised): from 66 s (bands at 2 k-points) to 5.1 min (bands at 160 k-points) on 16 vCPUs, summing to 26 min.", "BoltzTraP2, band interpolation and Boltzmann transport (28 atoms, 22 bands, 538 irreducible k-points): 32 s on 4 vCPUs (Intel Xeon).", "Together these used 6.8 vCPU-hours."]}}